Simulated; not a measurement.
{"formula": "Ca5Ag2N2", "space_group": "C2/m", "property": "band gap", "method": {"name": "HSE06, without phonons or spin–orbit coupling", "program": "dft", "known_error": "In our tests HSE06 closed several narrow gaps, of up to 0.3 eV, and an optical one of 0.75 eV. A zero can also be false where the real crystal has a lower symmetry."}, "notes": ["The calculation keeps the crystal's symmetry, so it could miss a gap that needs orbitals or charges to order, or atoms to pair."], "values": {"band_gap_eV": 0.0}, "structure": {"cell": {"a": 14.441, "b": 4.509, "c": 6.901, "beta": 95.25}, "sites": [["Ca", "2a", 0, 0, 0], ["Ca", "4i", 0.1316, 0, 0.5893], ["Ca", "4i", 0.3229, 0, 0.9808], ["Ag", "4i", 0.4743, 0, 0.6806], ["N", "4i", 0.1578, 0, 0.9071]], "relaxed_in": "r²SCAN+rVV10", "starting_structure": "a calculated one from the Alexandria database"}, "ground_state": {"method": "r²SCAN+rVV10", "program": "dft", "energy_above_hull_meV_per_atom": 142, "band_gap_eV": 0.0, "magnetic_order": "none"}, "notes_on_the_results": {"notes": ["The valence and conduction bands overlap, by at least 0.64 eV."]}, "run_times": {"this_property": ["HSE06 single point with band energies (9 atoms, 72 k-points, bands at 10 k-points): 29 s on 16 vCPUs (AMD EPYC).", "HSE06 single point (9 atoms, 72 k-points): 16 s on 16 vCPUs (AMD EPYC).", "Together these used 12 vCPU-minutes."]}}